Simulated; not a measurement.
{"formula": "Ba2Cr3As2O2", "space_group": "I4/mmm", "property": "Raman spectrum", "method": {"name": "harmonic modes at Γ, from force constants by displacements in r²SCAN", "program": "The DFT code, with our own scripts for the modes and their symmetries", "known_error": "In our tests on 8 metals, half of 23 measured Raman lines were met within 2.1%, but three were 13 to 15% off."}, "notes": ["The lines' areas aren't calculated.", "The magnetic order has less symmetry than the atoms, and the modes are averaged over its domains, so any splitting that it causes is left out.", "Scattering by magnons is left out.", "The k-points can move a metal's low modes far: in our tests a denser mesh raised one by half in one metal, and made a large imaginary one real in another.", "The remaining notes are on the crystal's structure and ground state.", "r²SCAN can give a metal moments that are too large, or that the real one lacks, and can choose the wrong order.", "r²SCAN's large moments on Cr made several metals' volumes over 5% too large in our tests.", "r²SCAN puts the magnetic metals Cr, Fe and Co too low in energy beside many of their compounds, so this crystal's energy above the hull may be too high."], "caution": "Some of these results are doubtful; see the notes after them.", "values": {"lines_allowed_by_symmetry": 6, "strongest_line_cm-1": null, "strongest_line_percent_of_area": null, "strongest_line_efficiency_1e-9_per_cm_per_sr": null, "total_efficiency_1e-9_per_cm_per_sr": null, "lines": [{"frequency_cm-1": 85, "symmetry": "Eg", "kinetic_energy_and_motion": "Ba 83%"}, {"frequency_cm-1": 123, "symmetry": "Eg", "kinetic_energy_and_motion": "As 56%, Cr 27%, Ba 17%"}, {"frequency_cm-1": 139, "symmetry": "A1g", "kinetic_energy_and_motion": "Ba 79%, As 21%"}, {"frequency_cm-1": 176, "symmetry": "A1g", "kinetic_energy_and_motion": "As 79%, Ba 21%"}, {"frequency_cm-1": 217, "symmetry": "B1g", "kinetic_energy_and_motion": "Cr 100%"}, {"frequency_cm-1": 246, "symmetry": "Eg", "kinetic_energy_and_motion": "Cr 69%, As 31%"}], "optical_modes_by_where_symmetry_allows_them": {"Raman": "2A1g + B1g + 3Eg", "infrared": "4A2u + 5Eu", "neither Raman nor infrared": "B2u"}}, "structure": {"cell": {"a": 4.089, "c": 20.642}, "sites": [["Ba", "4e", 0, 0, 0.4109], ["Cr", "2a", 0, 0, 0], ["Cr", "4d", 0, 0.5, 0.25], ["As", "4e", 0, 0, 0.1768], ["O", "4c", 0, 0.5, 0]], "relaxed_in": "r²SCAN", "starting_structure": "a calculated one from the Open Quantum Materials Database"}, "ground_state": {"method": "r²SCAN", "program": "dft", "energy_above_hull_meV_per_atom": 17, "magnetic_order": "antiferromagnetic"}, "notes_on_the_results": {"notes": ["In r²SCAN the crystal has no gap, so any laser would be in resonance.", "A separate calculation of its harmonic spectrum, by frozen waves, found no imaginary mode at its own wavevectors."]}, "run_times": {"this_property": ["r²SCAN finite-difference Γ-point phonons with their ground state (18 atoms, 280 k-points, spin-polarised): 52 min on 16 vCPUs (AMD EPYC)."]}}